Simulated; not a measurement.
{"material": "P6₃/mmc CuS(0001) on Fd-3m MgCu₂(111)", "family": "joints between two conductors", "design": {"substrate": "MgCu2", "film": "CuS", "fit": 1}, "method": "One abrupt interface between two stoichiometric slabs in vacuum, at 0 K, with the film strained to the substrate. Indices are on the axes of each space group's standard setting. Each crystal was relaxed beforehand in r²SCAN+rVV10 in VASP. The learned potential PET-MAD ranked its faces and endings, and with D3 chose the arrangement, and but for magnetic metals and some other magnets set the film's thinning and inner displacements and each slab's far face, which DFT holds as they are. r²SCAN+rVV10 in our DFT code (PAW, 480 eV, dipole correction) relaxed up to 6 Å on each side of the interface, and the same atoms of each slab alone, for up to three pairs of endings. The values are those of the pair whose joined cell has the lowest energy in that DFT, once their unlike far faces are allowed for. The joined cells have the same atoms, and what one far face costs more than another is taken from single points of the same method, on slabs as wide as one repeat of the ending, which have those far faces, as the potential relaxed them, under the same top. A pair whose interface has other shares of the elements can't be compared in that way. It is placed by its work of separation less the cost of its two cuts, which is the potential's with the bare slabs' gain in DFT taken off, against a pair that differs from it in nothing else, and where two do, against the one that puts it further forward.", "check_against_measurements": {"summary": "The works were compared with published values for 30 pairs. The 6 pairs of solid elements, whose values rest on estimated surface energies, were 0.27 J/m² off (root mean square), but the 24 of a metal on a carbide, nitride or boride, mostly measured as liquid drops and then raised by 28% (the median by which the solid metals' calculated surface energies exceed their liquids' measured surface tensions), were 1.3 J/m² too high on average, and their differences hardly beat predicting none (1.15 against 1.26 J/m²). The work functions of 41 faces, nearly all of elements, were 0.31 eV off, and 0.11 eV too low on average. Works between other compounds, and the distance, are unchecked. About a fifth of the library was added after this comparison: most of its magnets, ordered alloys and semimetals, every crystal of over 24 atoms, and those with Pr, Nd or a noble gas.", "properties": {"work of separation": {"bar": "missed, with an error in a change of 1.18 J/m², against a bar of 0.45 and 1.44 for predicting no change", "least_change_taken_as_resolved": "1.45 J/m²"}, "contact potential": {"bar": "missed, with an error in a change of 0.41 eV, against a bar of 0.30 and 0.82 for predicting no change", "least_change_taken_as_resolved": "0.45 eV"}}}, "warnings": ["Nothing tests how far the two crystals would react in time, or whether this interface could be grown. Other faces, endings or oxygen contents can give very different values."], "caution": "Some of these results are doubtful; see the notes after them.", "substrate": {"formula": "MgCu2", "space_group": "Fd-3m", "lattice_lengths_A": [6.94, 6.94, 6.94], "face": "(111)", "cells_in_the_ending": 1, "outer_planes_before_relaxing": "Mg, Cu at 0.5 Å, Mg at 1.0 Å, Cu₃ at 2.5 Å", "on_the_relaxed_bare_face": "each element's outermost atom lies at a depth of 0.0 Å for Mg and 0.4 Å for Cu", "bare_work_function_eV": 4.02}, "film": {"formula": "CuS", "space_group": "P6_3/mmc", "lattice_lengths_A": [3.755, 3.755, 16.253], "face": "(0001)", "cells_in_the_ending": 1, "outer_planes_before_relaxing": "CuS, Cu at 2.3 Å", "on_the_relaxed_bare_face": "each element's outermost atom lies at a depth of 0.0 Å for Cu and 0.0 Å for S", "note": "The lattice lengths are the unstrained crystal's, and the bare levels the strained film's.", "bare_work_function_eV": 5.54}, "fit": "7 cells of CuS(0001) on 4 of MgCu₂(111), with [41-50] along [10-1], in 83.4 Å² and 156 atoms; the film is strained by −1.2% and −1.2% in the plane and +0.6% along its normal", "values": {"work_of_separation_J_per_m2": 1.83, "shortest_distance_across_A": 2.36, "contact_potential_eV": 1.52}, "standard_errors": {}, "definitions": {"work_of_separation_J_per_m2": "The energy to part the interface into two relaxed slabs, with the film still strained.", "shortest_distance_across_A": "The shortest distance between an atom of the substrate and one of the film.", "contact_potential_eV": "The film's work function less the substrate's, on the bare faces that join."}, "search": ["the learned potential PET-MAD, with D3's dispersion, relaxed 96 placings of 6 pairs of endings, and has a work of separation of 2.36 J/m² for this one", "MgCu₂ ends, before relaxing and in one cell of its face, in Mg, Cu at 0.5 Å, Mg at 1.0 Å, Cu₃ at 2.5 Å", "CuS ends, before relaxing and in one cell of its face, in CuS, Cu at 2.3 Å"], "other_endings": ["in the same DFT with CuS ending in Cu, S at 0.7 Å, S at 2.8 Å, which ranks 0.29 J/m² behind: contact potential +1.01 eV and work of separation 2.10 J/m², with a bare work function of 5.03 eV for CuS and S–Cu nearest across (its joined cell's furthest atom, of Cu, moved 1.70 Å; less sure, for a rearranged joined cell, a rearranged bare slab and the start of a reaction or of mixing)", "in the same DFT with MgCu₂ ending in Mg, Cu₃ at 1.5 Å and CuS ending in Cu, S at 0.7 Å, S at 2.8 Å, which ranks 0.63 J/m² behind: contact potential +1.75 eV and work of separation 1.84 J/m², with a bare work function of 3.28 eV for MgCu₂, a bare work function of 5.03 eV for CuS and S–Cu nearest across (its joined cell's furthest atom, of Cu, moved 2.36 Å; less sure, for a rearranged joined cell, a rearranged bare slab and the start of a reaction or of mixing)"], "bonding": "shortest distance across 2.36 Å (S–Mg, the film's atom first); contacts within 1.17 times their covalent radii and 0.7 Å of both atoms' shortest: S–Mg 12.0 per nm² at 2.36–2.83 Å, S–Cu 7.2 per nm² at 2.39–2.73 Å, Cu–Cu 3.6 per nm² at 2.46–2.47 Å, Cu–Mg 16.8 per nm² at 2.75–3.14 Å", "structure": {"cell_A": [[9.814, 0.0, 0.0], [-4.907, 8.499, 0.0], [0.0, 0.0, 40.32]], "symbols": "Cu Cu Cu Mg Cu Mg Cu Cu Cu Mg Cu Mg Cu Cu Cu Mg Cu Mg Cu Cu Cu Mg Cu Mg Cu Cu Cu Mg Cu Mg Cu Cu Cu Mg Cu Mg Cu Cu Cu Mg Cu Mg Cu Cu Cu Mg Cu Mg Cu Cu Cu Mg Cu Mg Cu Cu Cu Mg Cu Mg Cu Cu Cu Mg Cu Mg Cu Cu Cu Mg Cu Mg Cu S S Cu Cu S Cu S S Cu Cu S Cu S S Cu Cu S Cu S S Cu Cu S Cu S S Cu Cu S Cu S S Cu Cu S Cu S S Cu Cu S Cu S S Cu Cu S Cu S S Cu Cu S Cu S S Cu Cu S Cu S S Cu Cu S Cu S S Cu Cu S Cu S S Cu Cu S Cu S S Cu Cu S", "substrate_atoms": 72, "positions_from_the_learned_potential_A": [[1.24, 2.11, 7.35], [8.57, 2.11, 7.35], [2.45, 0.02, 7.35], [4.91, 8.5, 8.64], [-0.0, 2.83, 9.26], [2.45, 1.41, 9.76], [-1.23, 3.54, 11.23], [1.23, 3.54, 11.23], [0.0, 1.41, 11.23], [2.47, 1.41, 12.73], [4.92, 8.47, 13.23], [0.0, 2.83, 13.57], [3.67, 0.73, 15.21], [1.24, 0.7, 15.22], [2.47, 2.85, 15.17], [0.0, 2.84, 16.35], [2.45, 1.53, 17.18], [0.04, 0.12, 17.61], [-1.21, 6.36, 7.35], [6.11, 6.36, 7.35], [-0.0, 4.27, 7.35], [7.36, 4.25, 8.64], [-2.45, 7.08, 9.26], [0.0, 5.66, 9.76], [-3.68, 7.79, 11.23], [-1.22, 7.79, 11.23], [-2.45, 5.66, 11.23], [-0.0, 5.68, 12.73], [7.32, 4.25, 13.22], [-2.45, 7.09, 13.68], [1.23, 4.97, 15.22], [-1.25, 4.96, 15.17], [-0.02, 7.06, 15.21], [-2.5, 7.1, 16.61], [-0.1, 5.6, 17.18], [-2.38, 4.17, 17.61], [6.15, 2.11, 7.35], [3.66, 2.11, 7.35], [7.36, 0.02, 7.35], [-0.0, 8.5, 8.64], [4.91, 2.83, 9.26], [7.36, 1.41, 9.76], [3.68, 3.54, 11.23], [6.14, 3.54, 11.23], [4.91, 1.41, 11.23], [7.35, 1.41, 12.73], [0.0, 8.5, 13.23], [4.91, 2.83, 13.69], [8.6, 0.69, 15.17], [6.16, 0.7, 15.21], [7.35, 2.83, 15.22], [4.95, 2.86, 16.61], [7.46, 1.36, 17.18], [0.0, 8.5, 17.38], [3.7, 6.36, 7.35], [1.21, 6.36, 7.35], [4.9, 4.27, 7.35], [2.45, 4.25, 8.64], [2.45, 7.08, 9.26], [4.91, 5.66, 9.76], [1.23, 7.79, 11.23], [3.68, 7.79, 11.23], [2.45, 5.66, 11.23], [4.91, 5.67, 12.75], [2.47, 4.28, 13.22], [2.45, 7.08, 13.69], [6.13, 4.97, 15.29], [3.7, 4.96, 15.29], [4.9, 7.07, 15.29], [2.46, 7.03, 16.62], [4.91, 5.68, 17.37], [2.35, 4.22, 17.61], [8.41, 1.19, 32.97], [7.71, 3.22, 32.74], [7.7, 3.22, 30.55], [6.3, 1.6, 29.84], [8.41, 1.22, 27.54], [6.3, 1.62, 27.53], [6.31, 1.62, 25.21], [7.71, 3.24, 24.49], [7.71, 3.18, 22.35], [8.43, 1.16, 21.7], [6.19, 1.73, 19.26], [8.37, 1.17, 19.33], [-0.0, 8.48, 32.97], [4.2, 2.0, 32.74], [4.19, 2.01, 30.55], [2.79, 0.39, 29.84], [4.9, 0.0, 27.54], [2.8, 0.41, 27.53], [2.8, 0.41, 25.21], [4.2, 2.03, 24.49], [4.21, 2.02, 22.4], [-0.01, 8.48, 21.93], [2.74, 0.26, 19.26], [4.88, 0.01, 19.72], [2.8, 6.05, 32.97], [2.1, 8.07, 32.74], [2.09, 8.08, 30.55], [0.69, 6.46, 29.84], [2.8, 6.08, 27.54], [0.7, 6.48, 27.53], [0.7, 6.48, 25.21], [2.1, 8.1, 24.49], [2.11, 8.07, 22.4], [2.77, 6.06, 21.68], [0.83, 6.53, 19.26], [2.98, 6.11, 19.11], [-3.51, 7.26, 32.97], [0.7, 0.79, 32.74], [0.69, 0.79, 30.55], [4.19, 7.67, 29.84], [-3.51, 7.29, 27.54], [4.2, 7.69, 27.53], [4.2, 7.69, 25.21], [0.7, 0.81, 24.49], [0.73, 0.82, 22.36], [-3.5, 7.3, 21.68], [4.25, 7.69, 20.25], [-3.58, 7.09, 19.1], [-0.7, 4.84, 32.97], [-1.4, 6.86, 32.74], [-1.41, 6.87, 30.55], [-2.82, 5.25, 29.84], [-0.71, 4.86, 27.54], [-2.81, 5.27, 27.53], [-2.81, 5.26, 25.21], [-1.4, 6.88, 24.49], [-1.42, 6.86, 22.4], [-0.75, 4.84, 21.7], [-2.84, 5.21, 20.26], [-0.73, 4.92, 19.33], [2.1, 2.41, 32.97], [1.4, 4.43, 32.74], [1.39, 4.44, 30.55], [-0.01, 2.82, 29.84], [2.1, 2.43, 27.54], [-0.01, 2.84, 27.53], [-0.0, 2.83, 25.21], [1.4, 4.45, 24.49], [1.36, 4.46, 22.36], [2.12, 2.45, 21.7], [-0.02, 2.84, 19.05], [2.14, 2.42, 19.33], [5.6, 3.62, 32.97], [4.9, 5.65, 32.74], [4.9, 5.65, 30.55], [3.49, 4.03, 29.84], [5.6, 3.65, 27.54], [3.5, 4.05, 27.53], [3.5, 4.05, 25.21], [4.9, 5.67, 24.49], [4.9, 5.65, 22.34], [5.61, 3.61, 21.68], [3.48, 4.08, 20.25], [5.46, 3.79, 19.09]], "relaxed_positions_A": [[1.24, 2.11, 7.35], [8.57, 2.11, 7.35], [2.45, 0.02, 7.35], [4.91, 8.5, 8.64], [-0.0, 2.83, 9.26], [2.45, 1.41, 9.76], [-1.23, 3.54, 11.23], [1.23, 3.54, 11.23], [0.0, 1.41, 11.23], [2.47, 1.41, 12.73], [4.93, 8.46, 13.23], [0.0, 2.84, 13.59], [3.69, 0.73, 15.22], [1.24, 0.71, 15.22], [2.49, 2.86, 15.21], [0.01, 2.84, 16.38], [2.47, 1.5, 17.2], [0.05, 0.15, 17.66], [-1.21, 6.36, 7.35], [6.11, 6.36, 7.35], [-0.0, 4.27, 7.35], [7.36, 4.25, 8.64], [-2.45, 7.08, 9.26], [0.0, 5.66, 9.76], [-3.68, 7.79, 11.23], [-1.22, 7.79, 11.23], [-2.45, 5.66, 11.23], [0.0, 5.68, 12.73], [7.34, 4.25, 13.22], [-2.45, 7.09, 13.7], [1.24, 4.97, 15.23], [-1.25, 4.96, 15.2], [-0.01, 7.06, 15.22], [-2.48, 7.1, 16.65], [-0.07, 5.62, 17.2], [-2.35, 4.13, 17.66], [6.15, 2.11, 7.35], [3.66, 2.11, 7.35], [7.36, 0.02, 7.35], [-0.0, 8.5, 8.64], [4.91, 2.83, 9.26], [7.36, 1.41, 9.76], [3.68, 3.54, 11.23], [6.14, 3.54, 11.23], [4.91, 1.41, 11.23], [7.36, 1.4, 12.73], [0.01, 8.5, 13.23], [4.93, 2.84, 13.7], [8.61, 0.67, 15.2], [6.17, 0.7, 15.22], [7.37, 2.83, 15.22], [4.96, 2.86, 16.65], [7.45, 1.37, 17.2], [0.01, 8.5, 17.41], [3.7, 6.36, 7.35], [1.21, 6.36, 7.35], [4.9, 4.27, 7.35], [2.45, 4.25, 8.64], [2.45, 7.08, 9.26], [4.91, 5.66, 9.76], [1.23, 7.79, 11.23], [3.68, 7.79, 11.23], [2.45, 5.66, 11.23], [4.91, 5.67, 12.75], [2.49, 4.27, 13.23], [2.46, 7.07, 13.71], [6.14, 4.96, 15.31], [3.71, 4.97, 15.34], [4.91, 7.07, 15.33], [2.46, 7.05, 16.66], [4.96, 5.67, 17.44], [2.32, 4.22, 17.67], [8.39, 1.18, 33.06], [7.69, 3.21, 32.83], [7.68, 3.21, 30.64], [6.28, 1.59, 29.93], [8.39, 1.21, 27.62], [6.29, 1.61, 27.62], [6.29, 1.61, 25.29], [7.69, 3.23, 24.58], [7.7, 3.21, 22.45], [8.4, 1.18, 21.76], [6.15, 1.73, 19.27], [8.34, 1.21, 19.41], [-0.02, 8.47, 33.06], [4.19, 1.99, 32.83], [4.18, 2.0, 30.64], [2.77, 0.38, 29.93], [4.88, -0.0, 27.62], [2.78, 0.4, 27.62], [2.78, 0.4, 25.29], [4.19, 2.02, 24.58], [4.2, 2.03, 22.48], [-0.01, 8.49, 21.98], [2.75, 0.21, 19.27], [4.88, 0.01, 19.78], [2.78, 6.04, 33.06], [2.08, 8.06, 32.83], [2.07, 8.07, 30.64], [0.67, 6.45, 29.93], [2.78, 6.07, 27.62], [0.68, 6.47, 27.62], [0.68, 6.47, 25.29], [2.08, 8.09, 24.58], [2.1, 8.07, 22.49], [2.78, 6.05, 21.7], [0.85, 6.55, 19.3], [2.97, 6.06, 19.26], [-3.53, 7.25, 33.06], [0.68, 0.78, 32.83], [0.67, 0.78, 30.64], [4.18, 7.66, 29.93], [-3.53, 7.28, 27.62], [4.18, 7.69, 27.62], [4.19, 7.68, 25.29], [0.68, 0.8, 24.58], [0.7, 0.81, 22.45], [-3.52, 7.28, 21.7], [4.2, 7.74, 20.21], [-3.63, 7.1, 19.23], [-0.72, 4.83, 33.06], [-1.42, 6.85, 32.83], [-1.43, 6.86, 30.64], [-2.83, 5.24, 29.93], [-0.72, 4.85, 27.62], [-2.83, 5.26, 27.62], [-2.83, 5.25, 25.29], [-1.42, 6.87, 24.58], [-1.43, 6.87, 22.48], [-0.74, 4.85, 21.75], [-2.78, 5.21, 20.21], [-0.7, 4.92, 19.4], [2.08, 2.4, 33.06], [1.38, 4.42, 32.83], [1.37, 4.43, 30.64], [-0.03, 2.81, 29.93], [2.08, 2.42, 27.62], [-0.02, 2.83, 27.62], [-0.02, 2.83, 25.29], [1.38, 4.44, 24.58], [1.37, 4.45, 22.45], [2.1, 2.43, 21.75], [-0.02, 2.84, 19.12], [2.12, 2.37, 19.39], [5.59, 3.61, 33.06], [4.89, 5.64, 32.83], [4.88, 5.64, 30.64], [3.48, 4.02, 29.93], [5.58, 3.64, 27.62], [3.48, 4.04, 27.62], [3.48, 4.04, 25.29], [4.89, 5.66, 24.58], [4.89, 5.66, 22.46], [5.6, 3.63, 21.7], [3.44, 4.02, 20.22], [5.49, 3.8, 19.23]], "largest_force_eV_per_A": 0.021}, "notes_on_the_results": {"warnings": ["The pairs of endings don't all have the same shares of the elements at their interfaces. Between those that differ, the true order depends on the elements' chemical potentials, which the ranking leaves out.", "The comparison with measurements ranked the pairs of endings by their works of separation less the learned potential's costs of cutting their faces, and wasn't repeated with this ranking."]}, "run_times": ["structure search with the learned potential PET-MAD and D3 (156 atoms): 474 s on 16 vCPUs (Intel Xeon).", "r²SCAN+rVV10 relaxation of a slab in our DFT code, 7 runs (72 to 156 atoms): 40 to 408 s each on 16 vCPUs (AMD EPYC).", "r²SCAN+rVV10 single point of a slab in our DFT code, 7 runs (72 to 156 atoms): 68 to 816 s each on 16 vCPUs (AMD EPYC, Intel Xeon).", "r²SCAN+rVV10 single points of two or three slabs that differ in their far faces, for the ranking, in our DFT code (12 to 24 atoms): 70 s on 16 vCPUs (Intel Xeon)."]}